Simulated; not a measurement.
{"formula": "Cs4AgAuSb2", "space_group": "C2/m", "property": "relaxed structure and formation energy", "method": {"name": "r²SCAN+rVV10", "program": "dft"}, "notes": ["A learned potential took the relaxation's first steps, and DFT finished it. No distortion of lower symmetry was looked for, except any that an order of spins or orbitals brings, so the crystal may be unstable against one.", "The values with spin–orbit coupling rest on a further run, with no atom moved. All the others leave it out.", "The hull is built from a list of measured and predicted phases of these elements, in the same method. Most of those were relaxed by a learned potential and then loosely by DFT, which in a few left the potential's cell as it was.", "In our tests the cohesive energies of 22 transition metals missed by 0.4 eV per atom on average, and a compound carries its elements' errors in proportion.", "The formation energy is relative to bcc Cs, fcc Ag, fcc Au and rhombohedral Sb.", "Our list of phases has no other structure of this formula, so none was compared.", "The gap in r²SCAN+rVV10 is typically 20 to 30% too narrow, by our tests."], "values": {"formation_energy_eV_per_atom": -0.562, "energy_above_hull_meV_per_atom": 1, "cohesive_energy_eV_per_atom": 2.52, "band_gap_eV": 1.28, "gap_is_direct": false, "least_direct_gap_eV": 1.44, "density_g_per_cm3": 5.53, "volume_Å3_per_atom": 40.55, "magnetic_order": "none", "formation_energy_with_spin_orbit_eV_per_atom": -0.559, "band_gap_with_spin_orbit_eV": 1.25, "least_direct_gap_with_spin_orbit_eV": 1.4, "dimensions_of_bonding": 3, "is_polar": false, "nearest_neighbours_Å": {"Au–Sb": 2.66, "Ag–Sb": 2.68, "Cs–Au": 3.78}, "neighbours": {"Cs": "2 Au at 3.78 and 4.39 Å, 2 Ag at 3.78 and 4.41 Å, 7 Cs at 3.88 to 4.52 Å and 4 Sb at 3.89 to 4.02 Å", "Ag": "2 Sb at 2.68 Å (180° apart), 2 Au at 3.43 Å and 8 Cs (4 at 3.78 and 4 at 4.41 Å)", "Au": "2 Sb at 2.66 Å (180° apart), 2 Ag at 3.43 Å and 8 Cs (4 at 3.78 and 4 at 4.39 Å)", "Sb": "1 Au at 2.66 Å, 1 Ag at 2.68 Å (Au–Sb–Ag 80°) and 8 Cs at 3.89 to 4.02 Å"}, "lowest_mixture_of_other_formulas": [{"formula": "Cs2AgSb", "space_group": "Cmcm", "share_of_atoms": 0.5, "formation_energy_eV_per_atom": -0.504, "structure_is_by_analogy": true}, {"formula": "Cs2AuSb", "space_group": "Cmcm", "share_of_atoms": 0.5, "formation_energy_eV_per_atom": -0.622, "structure_is_by_analogy": true}], "energy_above_that_mixture_meV_per_atom": 1}, "structure": {"cell": {"a": 8.208, "b": 11.53, "c": 6.857, "beta": 89.72}, "sites": [["Cs", "8j", 0.1644, 0.3318, 0.2533], ["Ag", "2a", 0, 0, 0], ["Au", "2c", 0, 0, 0.5], ["Sb", "4i", 0.2493, 0, 0.2505]], "relaxed_in": "r²SCAN+rVV10", "before_relaxation": {"source": "a calculated one from the Open Quantum Materials Database", "space_group": "C2/m", "cell": {"a": 8.401, "b": 11.667, "c": 7.034, "beta": 90.06}, "sites": [["Cs", "8j", 0.1584, 0.3311, 0.2526], ["Ag", "2a", 0, 0, 0], ["Au", "2c", 0, 0, 0.5], ["Sb", "4i", 0.2449, 0, 0.2519]]}}, "notes_on_the_results": {"notes": ["The relaxed crystal is itself among the listed phases, one from OQMD.", "No moments survive from a start with parallel spins.", "The band gap is indirect, from Γ to the zone-boundary point k = (0.5, 0.5, 0). The least direct gap lies at Γ. Here k is in the reciprocal axes of the conventional cell."], "on_the_method": {"known_error": "On compounds with a large volume per atom in our tests, it missed measured formation enthalpies by 0.06 eV per atom and volumes by 1.7% on average. Its competing phases and elements may have used any of our builds. Put on one zero, their energies agreed within 0.13 meV per atom in nine of ten, but about one magnetic run in fifty ended in another state."}}, "run_times": {"relaxation_and_ground_state": ["The learned potential PET-MAD, first guess at the structure, which DFT may not use (8 atoms): 11 s on 4 vCPUs (AMD EPYC).", "r²SCAN+rVV10 single point, 2 runs (8 atoms): 15 s (3×3×3 k-mesh) and 23 s (36 k-points, spin-polarised) on 4 vCPUs (Intel Xeon).", "r²SCAN+rVV10 relaxation, 2 runs (8 atoms): 8 s (36 k-points, 6 steps) and 12 s (144 k-points, 2 steps) on 16 vCPUs.", "r²SCAN+rVV10 single point with band energies (8 atoms, 36 k-points, bands at 77 k-points): 12 s on 16 vCPUs (AMD EPYC).", "r²SCAN+rVV10 single point with band energies (8 atoms, 36 k-points, bands at 28 k-points): 20 s on 4 vCPUs (Intel Xeon).", "r²SCAN+rVV10+SOC single point with band energies (8 atoms, 3×3×3 k-mesh, bands at 11 k-points): 6 s on 16 vCPUs (AMD EPYC).", "Together these used 15 vCPU-minutes."]}}